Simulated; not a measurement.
{"formula": "BaMg(CO3)2", "space_group": "R-3", "property": "point defect", "of": {"defect": "O vacancy"}, "method": {"name": "DD-RSH-CAM supercell at one k-point, with the atoms held where r²SCAN left them after a search in PBEsol, and corrected for its size", "program": "VASP 6.6.1, with our DFT code for the band gap and the permittivities, and pydefect 0.10.1 for the correction", "known_error": "Seven anion vacancies' levels were 0.2 eV from measured ones on average."}, "notes": ["Charges from +2 to −2 were calculated, in a supercell of 60 atoms whose images lie 9.5 Å apart. There, at one mean-value k-point, away from Γ, VASP relaxed nine defect structures with PBEsol, and then, with r²SCAN, the best at each charge that the defect held. A relaxation stops, often at its first step in the second functional, once it is predicted to gain under 4 meV more in the first or 8 meV in the second, and that gain is counted. One that runs out of steps may have up to 50 meV left. The size correction (after Kumagai and Oba) uses a static permittivity of 9.2 to 12.8 by axis.", "The remaining notes are on the crystal's structure and ground state.", "The gap in r²SCAN is typically 20 to 30% too narrow, by our tests."], "caution": "Some of these results are doubtful; see the notes after them.", "values": {"host_band_gap_eV": 9.03, "stable_charges": [2, 1, 0, -1, -2], "transition_levels": [{"charges": "+2/+1", "above_valence_band_eV": 3.96, "below_conduction_band_eV": 5.07}, {"charges": "+1/0", "above_valence_band_eV": 4.52, "below_conduction_band_eV": 4.51}, {"charges": "0/-1", "above_valence_band_eV": 7.57, "below_conduction_band_eV": 1.46}, {"charges": "-1/-2", "above_valence_band_eV": 8.46, "below_conduction_band_eV": 0.57}]}, "structure": {"cell": {"a": 5.031, "c": 16.669}, "sites": [["Ba", "3a", 0, 0, 0], ["Mg", "3b", 0, 0, 0.5], ["C", "6c", 0, 0, 0.2395], ["O", "18f", 0.0408, 0.4908, 0.9083]], "relaxed_in": "r²SCAN", "starting_structure": "a calculated one from the Alexandria database"}, "ground_state": {"method": "r²SCAN", "program": "our DFT code", "energy_above_hull_meV_per_atom": 2, "magnetic_order": "none"}, "notes_on_the_results": {"notes": ["VASP then ran DD-RSH-CAM on five of the defect's structures and on the perfect cell, with the atoms held. Those are the states that were stable in r²SCAN or might become so, and the hybrid hasn't tested any other charge. The valence-band top is the perfect cell's highest level, moved by r²SCAN's step from its k-point to the true top, and the gap of 9.0 eV is DD-RSH-CAM's by our DFT code. DD-RSH-CAM's share of exact exchange falls from 100% at short range to 37% at long range, which is the inverse of the crystal's electronic permittivity, and is half way between at 0.3 Å.", "As the Fermi level rises through the gap, the defect's charge goes from +2 to +1, then 0, then −1, then −2. (+2/+1) lies 3.96 eV above the valence-band top and 5.07 eV below the conduction-band bottom. (+1/0) lies 4.52 eV above the valence-band top and 4.51 eV below the conduction-band bottom. (0/−1) lies 7.57 eV above the valence-band top and 1.46 eV below the conduction-band bottom. (−1/−2) lies 8.46 eV above the valence-band top and 0.57 eV below the conduction-band bottom.", "Counting from the valence-band top, the study from r²SCAN's energies, in HSE06's gap of 6.3 eV, has (+2/+1) at 2.05 eV; (+1/0) at 2.53 eV; (0/−1) at 5.48 eV. That puts (+2/+1) 4.20 eV, (+1/0) 3.73 eV and (0/−1) 0.77 eV below HSE06's conduction-band bottom.", "At a charge of +2, its nearest C (at first 1.28 Å away) moves about 0.2 Å outwards. At a charge of +1, with one unpaired electron and 95% of the atoms' spin on one C and two O, its nearest C (at first 1.28 Å away) moves about 0.1 Å inwards. At a charge of 0, its nearest C (at first 1.28 Å away) moves about 0.35 Å inwards. At a charge of −1, with one unpaired electron and 60% of the atoms' spin on one C, its nearest C (at first 1.28 Å away) moves about 0.3 Å inwards. At a charge of −2, its nearest C (at first 1.28 Å away) moves about 0.15 Å inwards.", "At a charge of +2, DD-RSH-CAM leaves a force of 1.8 eV/Å, net of any in the perfect cell, on an atom, so that state might gain up to some tenths of an eV by relaxing.", "In the study in r²SCAN, the last electron at a charge of −1 and −2 is bound hardly more deeply, if at all, than one that traps itself in the perfect crystal, which gains 1.62 eV with its self-interaction avoided. So it may belong or pass to the host, and those charges may not be stable. In our tests on nine oxides of Zn, Cd or main-group metals, DD-RSH-CAM's gap was always wider than the measured one, by 0.7 eV on average. So this gap may be too wide, and levels may lie nearer one edge or both than is given.", "Another form of this crystal is 1 meV per atom lower, so this one may be unstable to a distortion that this supercell can't hold."]}, "run_times": {"this_property": ["Our DFT code, r²SCAN DFPT permittivity and Born charges with their ground state (10 atoms, 81 k-points, further k-points of its own for the field's response): 7 s on 16 vCPUs (Intel Xeon).", "Our DFT code, RPA@r²SCAN dielectric matrix at one q-point with its ground state (10 atoms, 4 k-points, 1,093 empty bands, 150 eV screening cutoff): 5 s on 16 vCPUs (AMD EPYC).", "Our DFT code, DD-RSH-CAM single point (10 atoms, 50 k-points): 9 s on 16 vCPUs (AMD EPYC).", "Our DFT code, r²SCAN single point, 2 runs (10 atoms): 4 s (81 k-points) and 7 s (320 k-points) on 4 vCPUs (Intel Xeon).", "Our DFT code, HSE06 single point (10 atoms, 50 k-points): 8 s on 16 vCPUs (AMD EPYC).", "Our DFT code, r²SCAN single point with band energies (10 atoms, 196 k-points, bands at 4 k-points): 7 s on 4 vCPUs (Intel Xeon).", "Our DFT code, r²SCAN DFPT Γ-point phonons, permittivity and Born charges with their ground state (10 atoms, 81 k-points, further k-points of its own for the field's response): 10 s on 16 vCPUs (AMD EPYC).", "pydefect, finite-size charge corrections, 16 runs: 2 to 3 s each on 4 vCPUs (AMD EPYC), summing to 36 s.", "Its runs, timed or not, include those on the perfect crystal, and the semilocal search for the defect's structures."]}}